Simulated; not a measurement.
{"material": "amorphous Mg₀.₆Al₀.₄O₀.₈₇N₀.₂₂ on 4H-SiC", "family": "amorphous insulators on GaN and silicon carbide", "design": {"channel": "4H-SiC", "host": "Mg", "guest": "Al", "share": 0.4, "nitrogen": 0.2}, "what": "one periodic stack of amorphous Mg₀.₆Al₀.₄O₀.₈₇N₀.₂₂ and 4H-SiC(0001), with two interfaces", "formula": "Al24Mg36C120H24N16O60Si120", "method": "Quenched from the melt with the learned potential PET-MAD, and partly relaxed in r²SCAN with the channel's inner planes held. The barriers use this stack's line-up, HSE06 edges for the channel, and dielectric-dependent PBE0 edges for the vibrating glass. The channel is two mirrored halves, whose backs are capped with hydrogen and face each other across a gap.", "check_against_measurements": {"summary": "Barriers for holes were compared with 18 photoemission values from three groups, mostly of simple oxides on GaN. A change of insulator within one group's values was 0.63 eV off, against 1.03 eV for predicting no change, but among the metal oxides alone it was hardly better than predicting no change. Barriers for electrons failed the same check (1.6 eV off, no better than no change), and oxynitrides, the interface's own dipole and the other properties are unchecked.", "properties": {"barrier for holes": {"bar": "missed, with an error in a change of 0.63 eV, where 0.5 was allowed and predicting no change gives 1.03", "least_change_taken_as_resolved": "0.65 eV"}}, "failed": {"barrier for electrons": "an error in a change of 1.63 eV, against a bar of 0.50 and 1.60 for predicting no change"}}, "known_limit": "Against 12 measured cases on GaN and SiC, ten of this method's conduction edges were within about 0.8 eV, as often high as low. MgO's was about 3 eV too low, and that of an oxide of Al and Ti 1.5 eV too high. So a change in the barrier for electrons between insulators was no better than predicting none.", "caveats": ["By our own rule, a cell is partly crystallised if its cations' strongest Bragg peak is over half a perfect crystal's. Glassy ones have 0.15 to 0.4 of it, and some lie between.", "The hybrid's gaps of these glasses can miss those of real films by about 2 eV either way. Silica's is 9.9 eV against a measured 8.9 (Afanas'ev and Stesmans, 2000), and MgO's barriers on GaN are 2.3 eV for holes and 0.1 for electrons, against a measured 1.2 and 2.8 (Supardan and colleagues, 2019)."], "why_null": "On GaN, this method put the conduction edge about 3 eV too low for MgO, and 1.5 eV too high for an oxide of Al and Ti, so it gives no barrier for electrons for insulators like those.", "quench_ps": 13.8, "partly_crystallised": false, "strongest_bragg_peak_of_the_cations": 0.356, "barriers_ev": {"electrons": null, "holes": 1.32}, "r2scan_gap_at_one_k_point_ev": 2.371, "largest_force_left_ev_angstrom": 0.123, "structure_from_learned_potential": {"lattice_angstrom": [[9.228, 5.328, 0.0], [-9.228, 5.328, 0.0], [0.0, 0.0, 45.644]], "sites_fractional": [["Si", 0.0032, 0.5039, 0.5997], ["Si", 0.1636, 0.8366, 0.6], ["Si", 0.0021, 0.0055, 0.5994], ["Si", 0.1704, 0.3389, 0.6006], ["Si", 0.3362, 0.6723, 0.6009], ["Si", 0.3373, 0.1745, 0.6004], ["Si", 0.5031, 0.5056, 0.6032], ["Si", 0.6711, 0.8396, 0.6004], ["Si", 0.4999, 0.0024, 0.6007], ["Si", 0.6729, 0.3421, 0.6027], ["Si", 0.8341, 0.6745, 0.5977], ["Si", 0.8353, 0.17, 0.6014], ["C", 0.1685, 0.6714, 0.587], ["C", 0.334, 0.0036, 0.5873], ["C", 0.1693, 0.1717, 0.5869], ["C", 0.3351, 0.5044, 0.5871], ["C", 0.5034, 0.8386, 0.587], ["C", 0.5046, 0.3385, 0.5875], ["C", 0.6668, 0.6721, 0.5865], ["C", 0.8359, 0.0057, 0.5867], ["C", 0.6684, 0.1707, 0.5884], ["C", 0.8367, 0.506, 0.5864], ["C", 0.0012, 0.8397, 0.5854], ["C", 0.0012, 0.3356, 0.5872], ["Si", 0.1669, 0.6673, 0.5453], ["Si", 0.3337, 0.0008, 0.5454], ["Si", 0.1674, 0.1678, 0.5452], ["Si", 0.3338, 0.5006, 0.5457], ["Si", 0.5006, 0.834, 0.5454], ["Si", 0.501, 0.3344, 0.5459], ["Si", 0.6658, 0.6672, 0.5452], ["Si", 0.8335, 0.0009, 0.5451], ["Si", 0.6668, 0.1674, 0.5459], ["Si", 0.8333, 0.5005, 0.5451], ["Si", 0.0002, 0.8345, 0.5445], ["Si", 0.0001, 0.3335, 0.5454], ["C", 0.1667, 0.5, 0.5316], ["C", 0.3333, 0.8333, 0.5316], ["C", 0.1667, 1.0, 0.5316], ["C", 0.3333, 0.3333, 0.5316], ["C", 0.5, 0.6667, 0.5316], ["C", 0.5, 0.1667, 0.5316], ["C", 0.6667, 0.5, 0.5316], ["C", 0.8333, 0.8333, 0.5316], ["C", 0.6667, 1.0, 0.5316], ["C", 0.8333, 0.3333, 0.5316], ["C", 0.0, 0.6667, 0.5316], ["C", 0.0, 0.1667, 0.5316], ["Si", 0.1667, 0.5, 0.4901], ["Si", 0.3333, 0.8333, 0.4901], ["Si", 0.1667, 1.0, 0.4901], ["Si", 0.3333, 0.3333, 0.4901], ["Si", 0.5, 0.6667, 0.4901], ["Si", 0.5, 0.1667, 0.4901], ["Si", 0.6667, 0.5, 0.4901], ["Si", 0.8333, 0.8333, 0.4901], ["Si", 0.6667, 1.0, 0.4901], ["Si", 0.8333, 0.3333, 0.4901], ["Si", 0.0, 0.6667, 0.4901], ["Si", 0.0, 0.1667, 0.4901], ["C", 0.1667, 0.6667, 0.4762], ["C", 0.3333, 0.0, 0.4762], ["C", 0.1667, 0.1667, 0.4762], ["C", 0.3333, 0.5, 0.4762], ["C", 0.5, 0.8333, 0.4762], ["C", 0.5, 0.3333, 0.4762], ["C", 0.6667, 0.6667, 0.4762], ["C", 0.8333, 0.0, 0.4762], ["C", 0.6667, 0.1667, 0.4762], ["C", 0.8333, 0.5, 0.4762], ["C", 0.0, 0.8333, 0.4762], ["C", 0.0, 0.3333, 0.4762], ["Si", 0.1667, 0.6667, 0.4349], ["Si", 0.3333, 0.0, 0.4349], ["Si", 0.1667, 0.1667, 0.4349], ["Si", 0.3333, 0.5, 0.4349], ["Si", 0.5, 0.8333, 0.4349], ["Si", 0.5, 0.3333, 0.4349], ["Si", 0.6667, 0.6667, 0.4349], ["Si", 0.8333, 0.0, 0.4349], ["Si", 0.6667, 0.1667, 0.4349], ["Si", 0.8333, 0.5, 0.4349], ["Si", 0.0, 0.8333, 0.4349], ["Si", 0.0, 0.3333, 0.4349], ["C", 1.0, 0.5, 0.4212], ["C", 0.1667, 0.8333, 0.4212], ["C", 0.0, 0.0, 0.4212], ["C", 0.1667, 0.3333, 0.4212], ["C", 0.3333, 0.6667, 0.4212], ["C", 0.3333, 0.1667, 0.4212], ["C", 0.5, 0.5, 0.4212], ["C", 0.6667, 0.8333, 0.4212], ["C", 0.5, 1.0, 0.4212], ["C", 0.6667, 0.3333, 0.4212], ["C", 0.8333, 0.6667, 0.4212], ["C", 0.8333, 0.1667, 0.4212], ["Si", 1.0, 0.5, 0.3797], ["Si", 0.1667, 0.8333, 0.3797], ["Si", 0.0, 0.0, 0.3797], ["Si", 0.1667, 0.3333, 0.3797], ["Si", 0.3333, 0.6667, 0.3797], ["Si", 0.3333, 0.1667, 0.3797], ["Si", 0.5, 0.5, 0.3797], ["Si", 0.6667, 0.8333, 0.3797], ["Si", 0.5, 1.0, 0.3797], ["Si", 0.6667, 0.3333, 0.3797], ["Si", 0.8333, 0.6667, 0.3797], ["Si", 0.8333, 0.1667, 0.3797], ["C", 0.1667, 0.6667, 0.3659], ["C", 0.3333, 0.0, 0.3659], ["C", 0.1667, 0.1667, 0.3659], ["C", 0.3333, 0.5, 0.3659], ["C", 0.5, 0.8333, 0.3659], ["C", 0.5, 0.3333, 0.3659], ["C", 0.6667, 0.6667, 0.3659], ["C", 0.8333, 0.0, 0.3659], ["C", 0.6667, 0.1667, 0.3659], ["C", 0.8333, 0.5, 0.3659], ["C", 0.0, 0.8333, 0.3659], ["C", 0.0, 0.3333, 0.3659], ["H", 0.1667, 0.6667, 0.3425], ["H", 0.3333, 0.0, 0.3425], ["H", 0.1667, 0.1667, 0.3425], ["H", 0.3333, 0.5, 0.3425], ["H", 0.5, 0.8333, 0.3425], ["H", 0.5, 0.3333, 0.3425], ["H", 0.6667, 0.6667, 0.3425], ["H", 0.8333, 0.0, 0.3425], ["H", 0.6667, 0.1667, 0.3425], ["H", 0.8333, 0.5, 0.3425], ["H", 0.0, 0.8333, 0.3425], ["H", 0.0, 0.3333, 0.3425], ["Si", 0.9993, 0.5042, 0.0012], ["Si", 0.1631, 0.834, 0.9972], ["Si", 0.9988, 0.9994, 0.9987], ["Si", 0.1653, 0.3365, 0.9993], ["Si", 0.3339, 0.6663, 0.0001], ["Si", 0.3348, 0.167, 0.9988], ["Si", 0.5036, 0.5037, 0.0003], ["Si", 0.6691, 0.8372, 0.0008], ["Si", 0.4972, 0.9985, 0.0019], ["Si", 0.668, 0.3372, 0.0006], ["Si", 0.8324, 0.6691, 0.0006], ["Si", 0.8342, 0.1716, 0.0004], ["C", 0.1681, 0.6691, 0.013], ["C", 0.331, 0.9998, 0.0133], ["C", 0.1665, 0.1685, 0.0117], ["C", 0.3337, 0.4996, 0.013], ["C", 0.4997, 0.8331, 0.0142], ["C", 0.4999, 0.3356, 0.0134], ["C", 0.6657, 0.6694, 0.0144], ["C", 0.8351, 0.004, 0.0136], ["C", 0.6654, 0.1675, 0.0138], ["C", 0.8335, 0.5019, 0.0146], ["C", 0.0002, 0.8361, 0.0138], ["C", 0.0008, 0.337, 0.0139], ["Si", 0.167, 0.6676, 0.0548], ["Si", 0.3322, 0.9996, 0.0549], ["Si", 0.1665, 0.1667, 0.0544], ["Si", 0.3333, 0.4997, 0.0551], ["Si", 0.4998, 0.833, 0.0556], ["Si", 0.4998, 0.3337, 0.0551], ["Si", 0.6666, 0.6671, 0.0555], ["Si", 0.8339, 0.0004, 0.0551], ["Si", 0.6665, 0.1668, 0.0554], ["Si", 0.8335, 0.5005, 0.0556], ["Si", 0.0004, 0.8343, 0.0548], ["Si", 0.0003, 0.3339, 0.0554], ["C", 0.1667, 0.5, 0.0688], ["C", 0.3333, 0.8333, 0.0688], ["C", 0.1667, 1.0, 0.0688], ["C", 0.3333, 0.3333, 0.0688], ["C", 0.5, 0.6667, 0.0688], ["C", 0.5, 0.1667, 0.0688], ["C", 0.6667, 0.5, 0.0688], ["C", 0.8333, 0.8333, 0.0688], ["C", 0.6667, 1.0, 0.0688], ["C", 0.8333, 0.3333, 0.0688], ["C", 0.0, 0.6667, 0.0688], ["C", 0.0, 0.1667, 0.0688], ["Si", 0.1667, 0.5, 0.1103], ["Si", 0.3333, 0.8333, 0.1103], ["Si", 0.1667, 1.0, 0.1103], ["Si", 0.3333, 0.3333, 0.1103], ["Si", 0.5, 0.6667, 0.1103], ["Si", 0.5, 0.1667, 0.1103], ["Si", 0.6667, 0.5, 0.1103], ["Si", 0.8333, 0.8333, 0.1103], ["Si", 0.6667, 1.0, 0.1103], ["Si", 0.8333, 0.3333, 0.1103], ["Si", 0.0, 0.6667, 0.1103], ["Si", 0.0, 0.1667, 0.1103], ["C", 0.1667, 0.6667, 0.1241], ["C", 0.3333, 0.0, 0.1241], ["C", 0.1667, 0.1667, 0.1241], ["C", 0.3333, 0.5, 0.1241], ["C", 0.5, 0.8333, 0.1241], ["C", 0.5, 0.3333, 0.1241], ["C", 0.6667, 0.6667, 0.1241], ["C", 0.8333, 0.0, 0.1241], ["C", 0.6667, 0.1667, 0.1241], ["C", 0.8333, 0.5, 0.1241], ["C", 0.0, 0.8333, 0.1241], ["C", 0.0, 0.3333, 0.1241], ["Si", 0.1667, 0.6667, 0.1655], ["Si", 0.3333, 0.0, 0.1655], ["Si", 0.1667, 0.1667, 0.1655], ["Si", 0.3333, 0.5, 0.1655], ["Si", 0.5, 0.8333, 0.1655], ["Si", 0.5, 0.3333, 0.1655], ["Si", 0.6667, 0.6667, 0.1655], ["Si", 0.8333, 0.0, 0.1655], ["Si", 0.6667, 0.1667, 0.1655], ["Si", 0.8333, 0.5, 0.1655], ["Si", 0.0, 0.8333, 0.1655], ["Si", 0.0, 0.3333, 0.1655], ["C", 1.0, 0.5, 0.1792], ["C", 0.1667, 0.8333, 0.1792], ["C", 0.0, 0.0, 0.1792], ["C", 0.1667, 0.3333, 0.1792], ["C", 0.3333, 0.6667, 0.1792], ["C", 0.3333, 0.1667, 0.1792], ["C", 0.5, 0.5, 0.1792], ["C", 0.6667, 0.8333, 0.1792], ["C", 0.5, 1.0, 0.1792], ["C", 0.6667, 0.3333, 0.1792], ["C", 0.8333, 0.6667, 0.1792], ["C", 0.8333, 0.1667, 0.1792], ["Si", 1.0, 0.5, 0.2207], ["Si", 0.1667, 0.8333, 0.2207], ["Si", 0.0, 0.0, 0.2207], ["Si", 0.1667, 0.3333, 0.2207], ["Si", 0.3333, 0.6667, 0.2207], ["Si", 0.3333, 0.1667, 0.2207], ["Si", 0.5, 0.5, 0.2207], ["Si", 0.6667, 0.8333, 0.2207], ["Si", 0.5, 1.0, 0.2207], ["Si", 0.6667, 0.3333, 0.2207], ["Si", 0.8333, 0.6667, 0.2207], ["Si", 0.8333, 0.1667, 0.2207], ["C", 0.1667, 0.6667, 0.2345], ["C", 0.3333, 0.0, 0.2345], ["C", 0.1667, 0.1667, 0.2345], ["C", 0.3333, 0.5, 0.2345], ["C", 0.5, 0.8333, 0.2345], ["C", 0.5, 0.3333, 0.2345], ["C", 0.6667, 0.6667, 0.2345], ["C", 0.8333, 0.0, 0.2345], ["C", 0.6667, 0.1667, 0.2345], ["C", 0.8333, 0.5, 0.2345], ["C", 0.0, 0.8333, 0.2345], ["C", 0.0, 0.3333, 0.2345], ["H", 0.1667, 0.6667, 0.2579], ["H", 0.3333, 0.0, 0.2579], ["H", 0.1667, 0.1667, 0.2579], ["H", 0.3333, 0.5, 0.2579], ["H", 0.5, 0.8333, 0.2579], ["H", 0.5, 0.3333, 0.2579], ["H", 0.6667, 0.6667, 0.2579], ["H", 0.8333, 0.0, 0.2579], ["H", 0.6667, 0.1667, 0.2579], ["H", 0.8333, 0.5, 0.2579], ["H", 0.0, 0.8333, 0.2579], ["H", 0.0, 0.3333, 0.2579], ["Mg", 0.5093, 0.3213, 0.9414], ["Al", 0.346, 0.6307, 0.712], ["N", 0.1702, 0.4995, 0.6952], ["Mg", 0.5755, 0.3916, 0.7761], ["O", 0.4366, 0.8099, 0.7302], ["O", 0.6851, 0.8561, 0.6371], ["Al", 0.8316, 0.5727, 0.7102], ["Mg", 0.9114, 0.5108, 0.8846], ["O", 0.9656, 0.8396, 0.8534], ["O", 0.5153, 0.5136, 0.9627], ["O", 0.4483, 0.1237, 0.851], ["O", 0.4069, 0.3724, 0.7953], ["O", 0.1525, 0.9763, 0.6823], ["Mg", 0.9293, 0.9923, 0.7163], ["Al", 0.9987, 0.351, 0.9465], ["Mg", 0.3683, 0.167, 0.8879], ["Al", 0.6309, 0.9624, 0.7256], ["Mg", 0.0493, 0.9086, 0.9305], ["O", 0.9945, 0.5032, 0.9639], ["O", 0.6626, 0.6991, 0.9094], ["O", 0.6676, 0.323, 0.8044], ["Al", 0.4204, 0.9975, 0.8225], ["Mg", 0.66, 0.2827, 0.8487], ["O", 0.5192, 0.323, 0.7366], ["N", 0.0051, 0.3841, 0.9068], ["O", 0.4825, 0.6673, 0.6862], ["N", 0.1709, 0.4287, 0.8137], ["O", 0.9916, 0.1832, 0.8555], ["O", 0.0728, 0.1356, 0.7523], ["Mg", 0.1714, 0.6272, 0.8253], ["O", 0.7064, 0.5919, 0.795], ["N", 0.8421, 0.1817, 0.9623], ["Mg", 0.7312, 0.7811, 0.7798], ["N", 0.9521, 0.6898, 0.9089], ["Al", 0.0519, 0.7027, 0.7751], ["O", 0.3739, 0.5336, 0.7429], ["Al", 0.859, 0.5323, 0.6501], ["O", 0.3338, 0.1756, 0.6369], ["O", 0.8739, 0.206, 0.7928], ["O", 0.3457, 0.1653, 0.9632], ["Mg", 0.3344, 0.5151, 0.6581], ["O", 0.8543, 0.9564, 0.8057], ["Al", 0.9955, 0.8441, 0.6586], ["O", 0.837, 0.1631, 0.6387], ["Mg", 0.3868, 0.6947, 0.7685], ["O", 0.5395, 0.6008, 0.8591], ["O", 0.9521, 0.6642, 0.6792], ["Mg", 0.3325, 0.9957, 0.9389], ["Al", 0.4061, 0.4506, 0.8793], ["O", 0.7517, 0.1834, 0.8678], ["Mg", 0.3834, 0.9522, 0.7558], ["O", 0.9893, 0.1587, 0.6861], ["O", 0.2423, 0.9879, 0.7375], ["N", 0.6716, 0.8421, 0.962], ["Mg", 0.6768, 0.169, 0.7829], ["O", 0.5304, 0.7242, 0.7993], ["Mg", 0.6572, 0.1689, 0.9457], ["Al", 0.8013, 0.5142, 0.8159], ["Al", 0.9099, 0.2052, 0.8868], ["Al", 0.9965, 0.9302, 0.8208], ["O", 0.6737, 0.9976, 0.6855], ["O", 0.6673, 0.5472, 0.6965], ["Al", 0.5254, 0.8334, 0.8273], ["N", 0.9759, 0.5463, 0.8008], ["N", 0.5069, 0.5107, 0.6396], ["Mg", 0.1787, 0.0395, 0.7734], ["Mg", 0.1025, 0.8112, 0.8783], ["O", 0.1435, 0.1167, 0.8149], ["Al", 0.0119, 0.3977, 0.7908], ["Al", 0.836, 0.0168, 0.9471], ["Mg", 0.2503, 0.3863, 0.7752], ["O", 0.5038, 0.8561, 0.912], ["O", 0.8458, 0.6842, 0.6343], ["Al", 0.1492, 0.2714, 0.8347], ["O", 0.0735, 0.3941, 0.7545], ["Mg", 0.3352, 0.1531, 0.7123], ["Mg", 0.6614, 0.6766, 0.6657], ["Al", 0.6837, 0.6794, 0.9467], ["Mg", 0.5123, 0.3441, 0.6592], ["Mg", 0.1659, 0.172, 0.6621], ["Mg", 0.3399, 0.4789, 0.9388], ["Al", 0.8343, 0.0114, 0.6622], ["O", 0.6141, 0.8775, 0.8609], ["N", 0.1499, 0.8264, 0.9603], ["O", 0.5957, 0.017, 0.8139], ["N", 0.7642, 0.4945, 0.8553], ["Mg", 0.0175, 0.4912, 0.7252], ["N", 0.6953, 0.3573, 0.6404], ["Mg", 0.3596, 0.2102, 0.8213], ["O", 0.8019, 0.3871, 0.7091], ["N", 0.6001, 0.102, 0.7426], ["Mg", 0.1127, 0.8256, 0.713], ["O", 0.3552, 0.6677, 0.9638], ["Al", 0.9015, 0.075, 0.7723], ["O", 0.5203, 0.1444, 0.9149], ["O", 0.9971, 0.0025, 0.6362], ["Mg", 0.5746, 0.0247, 0.8862], ["O", 0.4968, 0.9844, 0.9648], ["O", 0.2438, 0.7535, 0.776], ["O", 0.8523, 0.0579, 0.9105], ["Mg", 0.4818, 0.4676, 0.7161], ["O", 0.665, 0.3321, 0.9649], ["O", 0.1198, 0.6288, 0.8676], ["O", 0.984, 0.0007, 0.9619], ["O", 0.1487, 0.8457, 0.6356], ["Mg", 0.0268, 0.36, 0.6623], ["O", 0.0334, 0.8496, 0.7902], ["Mg", 0.6564, 0.1623, 0.6602], ["Al", 0.5368, 0.7314, 0.8883], ["O", 0.4199, 0.3548, 0.9091], ["Mg", 0.5107, 0.8327, 0.659], ["N", 0.3452, 0.5643, 0.8985], ["O", 0.3638, 0.0616, 0.7936], ["O", 0.3529, 0.8166, 0.8335], ["O", 0.1588, 0.3567, 0.9626], ["O", 0.3079, 0.302, 0.8555], ["Al", 0.6206, 0.2491, 0.7195], ["Al", 0.9796, 0.6571, 0.9464], ["Al", 0.4992, 0.8289, 0.9491], ["Mg", 0.8026, 0.0831, 0.8332], ["Mg", 0.7901, 0.6778, 0.8771], ["O", 0.1676, 0.3369, 0.6371], ["N", 0.7683, 0.9378, 0.7467], ["O", 0.3073, 0.305, 0.6946], ["O", 0.3437, 0.6824, 0.6363], ["N", 0.975, 0.6576, 0.7378], ["N", 0.8263, 0.6634, 0.964], ["Al", 0.1708, 0.5341, 0.8906], ["O", 0.9954, 0.4978, 0.6362], ["O", 0.2148, 0.9871, 0.9035], ["Mg", 0.1362, 0.3113, 0.7173], ["Mg", 0.5255, 0.5514, 0.8179], ["Mg", 0.3224, 0.0053, 0.656], ["O", 0.5028, 0.1742, 0.6867], ["O", 0.4917, 0.9962, 0.6378], ["O", 0.8552, 0.865, 0.6804]]}, "structure_after_r2scan": {"lattice_angstrom": [[9.228, 5.328, 0.0], [-9.228, 5.328, 0.0], [0.0, 0.0, 45.644]], "sites_fractional": [["Si", 0.0022, 0.5, 0.5997], ["Si", 0.1621, 0.8325, 0.6], ["Si", 0.0003, 0.0009, 0.5995], ["Si", 0.1686, 0.3346, 0.6006], ["Si", 0.3347, 0.6684, 0.6008], ["Si", 0.3354, 0.1698, 0.6005], ["Si", 0.5011, 0.5007, 0.6032], ["Si", 0.6697, 0.8353, 0.6003], ["Si", 0.4982, 0.9978, 0.6006], ["Si", 0.6709, 0.3369, 0.6027], ["Si", 0.8331, 0.6703, 0.5977], ["Si", 0.8337, 0.1654, 0.6015], ["C", 0.1672, 0.6678, 0.587], ["C", 0.3326, 0.9998, 0.5873], ["C", 0.1676, 0.1676, 0.5869], ["C", 0.3335, 0.5007, 0.5871], ["C", 0.5021, 0.8345, 0.5868], ["C", 0.5027, 0.3342, 0.5874], ["C", 0.6659, 0.6681, 0.5866], ["C", 0.8347, 0.0019, 0.5867], ["C", 0.6671, 0.1665, 0.5882], ["C", 0.8355, 0.5022, 0.5865], ["C", 0.9997, 0.8357, 0.5854], ["C", 0.9997, 0.3319, 0.5873], ["Si", 0.1667, 0.6668, 0.5454], ["Si", 0.3335, 0.0001, 0.5455], ["Si", 0.1672, 0.1672, 0.5453], ["Si", 0.3335, 0.5, 0.5458], ["Si", 0.5005, 0.8334, 0.5454], ["Si", 0.5008, 0.3337, 0.546], ["Si", 0.6657, 0.6666, 0.5454], ["Si", 0.8334, 0.0004, 0.5452], ["Si", 0.6666, 0.1668, 0.546], ["Si", 0.8332, 0.5, 0.5452], ["Si", 0.0, 0.834, 0.5446], ["Si", 0.9999, 0.3329, 0.5455], ["C", 0.1667, 0.5, 0.5316], ["C", 0.3333, 0.8333, 0.5316], ["C", 0.1667, 1.0, 0.5316], ["C", 0.3333, 0.3333, 0.5316], ["C", 0.5, 0.6667, 0.5316], ["C", 0.5, 0.1667, 0.5316], ["C", 0.6667, 0.5, 0.5316], ["C", 0.8333, 0.8333, 0.5316], ["C", 0.6667, 1.0, 0.5316], ["C", 0.8333, 0.3333, 0.5316], ["C", 0.0, 0.6667, 0.5316], ["C", 0.0, 0.1667, 0.5316], ["Si", 0.1667, 0.5, 0.4901], ["Si", 0.3333, 0.8333, 0.4901], ["Si", 0.1667, 1.0, 0.4901], ["Si", 0.3333, 0.3333, 0.4901], ["Si", 0.5, 0.6667, 0.4901], ["Si", 0.5, 0.1667, 0.4901], ["Si", 0.6667, 0.5, 0.4901], ["Si", 0.8333, 0.8333, 0.4901], ["Si", 0.6667, 1.0, 0.4901], ["Si", 0.8333, 0.3333, 0.4901], ["Si", 0.0, 0.6667, 0.4901], ["Si", 0.0, 0.1667, 0.4901], ["C", 0.1667, 0.6667, 0.4762], ["C", 0.3333, 0.0, 0.4762], ["C", 0.1667, 0.1667, 0.4762], ["C", 0.3333, 0.5, 0.4762], ["C", 0.5, 0.8333, 0.4762], ["C", 0.5, 0.3333, 0.4762], ["C", 0.6667, 0.6667, 0.4762], ["C", 0.8333, 0.0, 0.4762], ["C", 0.6667, 0.1667, 0.4762], ["C", 0.8333, 0.5, 0.4762], ["C", 0.0, 0.8333, 0.4762], ["C", 0.0, 0.3333, 0.4762], ["Si", 0.1667, 0.6667, 0.4349], ["Si", 0.3333, 0.0, 0.4349], ["Si", 0.1667, 0.1667, 0.4349], ["Si", 0.3333, 0.5, 0.4349], ["Si", 0.5, 0.8333, 0.4349], ["Si", 0.5, 0.3333, 0.4349], ["Si", 0.6667, 0.6667, 0.4349], ["Si", 0.8333, 0.0, 0.4349], ["Si", 0.6667, 0.1667, 0.4349], ["Si", 0.8333, 0.5, 0.4349], ["Si", 0.0, 0.8333, 0.4349], ["Si", 0.0, 0.3333, 0.4349], ["C", 1.0, 0.5, 0.4212], ["C", 0.1667, 0.8333, 0.4212], ["C", 0.0, 0.0, 0.4212], ["C", 0.1667, 0.3333, 0.4212], ["C", 0.3333, 0.6667, 0.4212], ["C", 0.3333, 0.1667, 0.4212], ["C", 0.5, 0.5, 0.4212], ["C", 0.6667, 0.8333, 0.4212], ["C", 0.5, 1.0, 0.4212], ["C", 0.6667, 0.3333, 0.4212], ["C", 0.8333, 0.6667, 0.4212], ["C", 0.8333, 0.1667, 0.4212], ["Si", 1.0, 0.5, 0.3797], ["Si", 0.1667, 0.8333, 0.3797], ["Si", 0.0, 0.0, 0.3797], ["Si", 0.1667, 0.3333, 0.3797], ["Si", 0.3333, 0.6667, 0.3797], ["Si", 0.3333, 0.1667, 0.3797], ["Si", 0.5, 0.5, 0.3797], ["Si", 0.6667, 0.8333, 0.3797], ["Si", 0.5, 1.0, 0.3797], ["Si", 0.6667, 0.3333, 0.3797], ["Si", 0.8333, 0.6667, 0.3797], ["Si", 0.8333, 0.1667, 0.3797], ["C", 0.1667, 0.6667, 0.3659], ["C", 0.3333, 0.0, 0.3659], ["C", 0.1667, 0.1667, 0.3659], ["C", 0.3333, 0.5, 0.3659], ["C", 0.5, 0.8333, 0.3659], ["C", 0.5, 0.3333, 0.3659], ["C", 0.6667, 0.6667, 0.3659], ["C", 0.8333, 0.0, 0.3659], ["C", 0.6667, 0.1667, 0.3659], ["C", 0.8333, 0.5, 0.3659], ["C", 0.0, 0.8333, 0.3659], ["C", 0.0, 0.3333, 0.3659], ["H", 0.1667, 0.6667, 0.3425], ["H", 0.3333, 0.0, 0.3425], ["H", 0.1667, 0.1667, 0.3425], ["H", 0.3333, 0.5, 0.3425], ["H", 0.5, 0.8333, 0.3425], ["H", 0.5, 0.3333, 0.3425], ["H", 0.6667, 0.6667, 0.3425], ["H", 0.8333, 0.0, 0.3425], ["H", 0.6667, 0.1667, 0.3425], ["H", 0.8333, 0.5, 0.3425], ["H", 0.0, 0.8333, 0.3425], ["H", 0.0, 0.3333, 0.3425], ["Si", 0.9984, 0.5004, 0.0011], ["Si", 0.1613, 0.8301, 0.997], ["Si", 0.9986, 0.9969, 0.9991], ["Si", 0.1643, 0.3335, 0.9992], ["Si", 0.3328, 0.6632, 0.9999], ["Si", 0.3337, 0.1638, 0.9988], ["Si", 0.5019, 0.5003, 0.0001], ["Si", 0.6681, 0.8338, 0.0007], ["Si", 0.4961, 0.9957, 0.0016], ["Si", 0.6668, 0.3341, 0.0001], ["Si", 0.8316, 0.6663, 0.0003], ["Si", 0.8324, 0.1679, 0.0001], ["C", 0.1671, 0.6658, 0.0129], ["C", 0.33, 0.9966, 0.0132], ["C", 0.1661, 0.1663, 0.0118], ["C", 0.3327, 0.497, 0.013], ["C", 0.4989, 0.8307, 0.0141], ["C", 0.4991, 0.333, 0.0133], ["C", 0.6647, 0.6663, 0.0143], ["C", 0.8341, 0.0011, 0.0136], ["C", 0.6643, 0.1649, 0.0137], ["C", 0.8328, 0.4991, 0.0143], ["C", 0.9992, 0.8334, 0.0138], ["C", 0.9994, 0.3336, 0.0137], ["Si", 0.1668, 0.667, 0.0547], ["Si", 0.332, 0.999, 0.0547], ["Si", 0.1665, 0.1665, 0.0544], ["Si", 0.3331, 0.4992, 0.0549], ["Si", 0.4997, 0.8326, 0.0554], ["Si", 0.4998, 0.3334, 0.0549], ["Si", 0.6664, 0.6667, 0.0553], ["Si", 0.8336, 0.0, 0.0551], ["Si", 0.6663, 0.1664, 0.0552], ["Si", 0.8333, 0.5, 0.0553], ["Si", 0.0003, 0.8337, 0.0548], ["Si", 1.0, 0.3334, 0.0552], ["C", 0.1667, 0.5, 0.0688], ["C", 0.3333, 0.8333, 0.0688], ["C", 0.1667, 1.0, 0.0688], ["C", 0.3333, 0.3333, 0.0688], ["C", 0.5, 0.6667, 0.0688], ["C", 0.5, 0.1667, 0.0688], ["C", 0.6667, 0.5, 0.0688], ["C", 0.8333, 0.8333, 0.0688], ["C", 0.6667, 1.0, 0.0688], ["C", 0.8333, 0.3333, 0.0688], ["C", 0.0, 0.6667, 0.0688], ["C", 0.0, 0.1667, 0.0688], ["Si", 0.1667, 0.5, 0.1103], ["Si", 0.3333, 0.8333, 0.1103], ["Si", 0.1667, 1.0, 0.1103], ["Si", 0.3333, 0.3333, 0.1103], ["Si", 0.5, 0.6667, 0.1103], ["Si", 0.5, 0.1667, 0.1103], ["Si", 0.6667, 0.5, 0.1103], ["Si", 0.8333, 0.8333, 0.1103], ["Si", 0.6667, 1.0, 0.1103], ["Si", 0.8333, 0.3333, 0.1103], ["Si", 0.0, 0.6667, 0.1103], ["Si", 0.0, 0.1667, 0.1103], ["C", 0.1667, 0.6667, 0.1241], ["C", 0.3333, 0.0, 0.1241], ["C", 0.1667, 0.1667, 0.1241], ["C", 0.3333, 0.5, 0.1241], ["C", 0.5, 0.8333, 0.1241], ["C", 0.5, 0.3333, 0.1241], ["C", 0.6667, 0.6667, 0.1241], ["C", 0.8333, 0.0, 0.1241], ["C", 0.6667, 0.1667, 0.1241], ["C", 0.8333, 0.5, 0.1241], ["C", 0.0, 0.8333, 0.1241], ["C", 0.0, 0.3333, 0.1241], ["Si", 0.1667, 0.6667, 0.1655], ["Si", 0.3333, 0.0, 0.1655], ["Si", 0.1667, 0.1667, 0.1655], ["Si", 0.3333, 0.5, 0.1655], ["Si", 0.5, 0.8333, 0.1655], ["Si", 0.5, 0.3333, 0.1655], ["Si", 0.6667, 0.6667, 0.1655], ["Si", 0.8333, 0.0, 0.1655], ["Si", 0.6667, 0.1667, 0.1655], ["Si", 0.8333, 0.5, 0.1655], ["Si", 0.0, 0.8333, 0.1655], ["Si", 0.0, 0.3333, 0.1655], ["C", 1.0, 0.5, 0.1792], ["C", 0.1667, 0.8333, 0.1792], ["C", 0.0, 0.0, 0.1792], ["C", 0.1667, 0.3333, 0.1792], ["C", 0.3333, 0.6667, 0.1792], ["C", 0.3333, 0.1667, 0.1792], ["C", 0.5, 0.5, 0.1792], ["C", 0.6667, 0.8333, 0.1792], ["C", 0.5, 1.0, 0.1792], ["C", 0.6667, 0.3333, 0.1792], ["C", 0.8333, 0.6667, 0.1792], ["C", 0.8333, 0.1667, 0.1792], ["Si", 1.0, 0.5, 0.2207], ["Si", 0.1667, 0.8333, 0.2207], ["Si", 0.0, 0.0, 0.2207], ["Si", 0.1667, 0.3333, 0.2207], ["Si", 0.3333, 0.6667, 0.2207], ["Si", 0.3333, 0.1667, 0.2207], ["Si", 0.5, 0.5, 0.2207], ["Si", 0.6667, 0.8333, 0.2207], ["Si", 0.5, 1.0, 0.2207], ["Si", 0.6667, 0.3333, 0.2207], ["Si", 0.8333, 0.6667, 0.2207], ["Si", 0.8333, 0.1667, 0.2207], ["C", 0.1667, 0.6667, 0.2345], ["C", 0.3333, 0.0, 0.2345], ["C", 0.1667, 0.1667, 0.2345], ["C", 0.3333, 0.5, 0.2345], ["C", 0.5, 0.8333, 0.2345], ["C", 0.5, 0.3333, 0.2345], ["C", 0.6667, 0.6667, 0.2345], ["C", 0.8333, 0.0, 0.2345], ["C", 0.6667, 0.1667, 0.2345], ["C", 0.8333, 0.5, 0.2345], ["C", 0.0, 0.8333, 0.2345], ["C", 0.0, 0.3333, 0.2345], ["H", 0.1667, 0.6667, 0.2579], ["H", 0.3333, 0.0, 0.2579], ["H", 0.1667, 0.1667, 0.2579], ["H", 0.3333, 0.5, 0.2579], ["H", 0.5, 0.8333, 0.2579], ["H", 0.5, 0.3333, 0.2579], ["H", 0.6667, 0.6667, 0.2579], ["H", 0.8333, 0.0, 0.2579], ["H", 0.6667, 0.1667, 0.2579], ["H", 0.8333, 0.5, 0.2579], ["H", 0.0, 0.8333, 0.2579], ["H", 0.0, 0.3333, 0.2579], ["Mg", 0.5046, 0.3136, 0.9411], ["Al", 0.3419, 0.6156, 0.7121], ["N", 0.1667, 0.4885, 0.6947], ["Mg", 0.5678, 0.3673, 0.776], ["O", 0.433, 0.7903, 0.7312], ["O", 0.6825, 0.8494, 0.6369], ["Al", 0.8242, 0.5538, 0.7099], ["Mg", 0.9028, 0.495, 0.8844], ["O", 0.9576, 0.8192, 0.853], ["O", 0.5123, 0.5084, 0.9627], ["O", 0.4412, 0.0982, 0.8516], ["O", 0.3992, 0.3484, 0.795], ["O", 0.1481, 0.9646, 0.6826], ["Mg", 0.9273, 0.9802, 0.7159], ["Al", 0.995, 0.3428, 0.9463], ["Mg", 0.3598, 0.1542, 0.8876], ["Al", 0.6271, 0.9451, 0.7257], ["Mg", 0.0415, 0.8994, 0.9303], ["O", 0.9922, 0.4962, 0.9638], ["O", 0.654, 0.6854, 0.9094], ["O", 0.6602, 0.2998, 0.8044], ["Al", 0.4129, 0.9748, 0.8222], ["Mg", 0.6534, 0.262, 0.8487], ["O", 0.513, 0.3038, 0.7363], ["N", 0.9963, 0.3678, 0.9065], ["O", 0.4791, 0.6572, 0.6862], ["N", 0.1655, 0.4081, 0.8127], ["O", 0.9844, 0.1687, 0.8551], ["O", 0.0725, 0.1201, 0.7534], ["Mg", 0.1612, 0.6048, 0.825], ["O", 0.6986, 0.5695, 0.7942], ["N", 0.8388, 0.1745, 0.9619], ["Mg", 0.7216, 0.76, 0.7791], ["N", 0.9447, 0.6747, 0.9087], ["Al", 0.043, 0.68, 0.7749], ["O", 0.3625, 0.5093, 0.7424], ["Al", 0.8553, 0.5236, 0.6499], ["O", 0.331, 0.1681, 0.6369], ["O", 0.8683, 0.1839, 0.7929], ["O", 0.3437, 0.1598, 0.9633], ["Mg", 0.3309, 0.5087, 0.6577], ["O", 0.8466, 0.9334, 0.8055], ["Al", 0.9922, 0.8347, 0.6585], ["O", 0.8348, 0.1555, 0.6387], ["Mg", 0.3726, 0.666, 0.7691], ["O", 0.5325, 0.5839, 0.8587], ["O", 0.947, 0.6528, 0.6794], ["Mg", 0.3268, 0.9886, 0.9392], ["Al", 0.3971, 0.4358, 0.8789], ["O", 0.7421, 0.1607, 0.8684], ["Mg", 0.3775, 0.9297, 0.7557], ["O", 0.9866, 0.1475, 0.6859], ["O", 0.2369, 0.966, 0.7372], ["N", 0.6705, 0.8373, 0.9619], ["Mg", 0.6723, 0.1476, 0.7827], ["O", 0.522, 0.7011, 0.7989], ["Mg", 0.6547, 0.1635, 0.9447], ["Al", 0.7932, 0.4924, 0.8155], ["Al", 0.9034, 0.1873, 0.8869], ["Al", 0.9891, 0.9083, 0.8203], ["O", 0.6707, 0.9861, 0.6854], ["O", 0.6605, 0.5296, 0.6957], ["Al", 0.5166, 0.8101, 0.8269], ["N", 0.9666, 0.5222, 0.8003], ["N", 0.5037, 0.503, 0.6396], ["Mg", 0.1739, 0.0169, 0.7733], ["Mg", 0.0948, 0.7953, 0.8784], ["O", 0.1356, 0.0948, 0.8153], ["Al", 0.005, 0.3756, 0.7904], ["Al", 0.836, 0.0104, 0.9474], ["Mg", 0.2386, 0.3546, 0.7746], ["O", 0.4993, 0.8454, 0.9117], ["O", 0.8449, 0.6773, 0.6343], ["Al", 0.1425, 0.2517, 0.8345], ["O", 0.0635, 0.3718, 0.7537], ["Mg", 0.3261, 0.133, 0.712], ["Mg", 0.6577, 0.6666, 0.6659], ["Al", 0.6807, 0.6729, 0.9466], ["Mg", 0.51, 0.3369, 0.6595], ["Mg", 0.1629, 0.1633, 0.6616], ["Mg", 0.3366, 0.4702, 0.9383], ["Al", 0.8313, 0.0016, 0.662], ["O", 0.6059, 0.86, 0.8604], ["N", 0.1456, 0.8198, 0.96], ["O", 0.5867, 0.9927, 0.813], ["N", 0.7535, 0.4744, 0.8551], ["Mg", 0.0107, 0.4727, 0.7249], ["N", 0.6923, 0.3494, 0.6403], ["Mg", 0.3518, 0.1878, 0.8214], ["O", 0.7939, 0.3677, 0.7075], ["N", 0.594, 0.0833, 0.7425], ["Mg", 0.1048, 0.8049, 0.7125], ["O", 0.3543, 0.6642, 0.9637], ["Al", 0.8974, 0.0545, 0.7726], ["O", 0.513, 0.1356, 0.9145], ["O", 0.9941, 0.9952, 0.6362], ["Mg", 0.5563, 0.0086, 0.885], ["O", 0.4953, 0.9799, 0.9645], ["O", 0.2338, 0.7302, 0.7755], ["O", 0.8616, 0.0429, 0.9107], ["Mg", 0.4762, 0.4492, 0.7163], ["O", 0.662, 0.3259, 0.9644], ["O", 0.109, 0.6103, 0.867], ["O", 0.9834, 0.9963, 0.9625], ["O", 0.1462, 0.8398, 0.6356], ["Mg", 0.0221, 0.3503, 0.6621], ["O", 0.0279, 0.8285, 0.7901], ["Mg", 0.6551, 0.1546, 0.6602], ["Al", 0.5294, 0.7176, 0.8881], ["O", 0.4084, 0.3422, 0.9093], ["Mg", 0.5088, 0.8248, 0.659], ["N", 0.3374, 0.5525, 0.8974], ["O", 0.3557, 0.04, 0.7938], ["O", 0.3446, 0.7938, 0.833], ["O", 0.1565, 0.3516, 0.9625], ["O", 0.3028, 0.2842, 0.8554], ["Al", 0.6133, 0.2291, 0.7192], ["Al", 0.976, 0.6488, 0.9463], ["Al", 0.4981, 0.8242, 0.9489], ["Mg", 0.7933, 0.0587, 0.8335], ["Mg", 0.7798, 0.6601, 0.8765], ["O", 0.1644, 0.33, 0.637], ["N", 0.7664, 0.921, 0.7462], ["O", 0.3027, 0.2894, 0.6946], ["O", 0.3422, 0.6768, 0.6362], ["N", 0.9655, 0.6368, 0.7376], ["N", 0.8249, 0.6599, 0.9637], ["Al", 0.1612, 0.5177, 0.8901], ["O", 0.9933, 0.492, 0.6361], ["O", 0.2076, 0.9736, 0.9033], ["Mg", 0.1352, 0.3012, 0.7166], ["Mg", 0.5193, 0.5289, 0.8176], ["Mg", 0.3215, 0.9989, 0.6561], ["O", 0.4955, 0.1575, 0.6863], ["O", 0.4906, 0.9903, 0.6375], ["O", 0.8514, 0.854, 0.6801]]}, "definitions": "The barrier for holes is the channel's valence edge less the insulator's, and that for electrons is the insulator's conduction edge less the channel's. By our own rule, the glass's valence edge passes over one filled level for every 20 anions, which in oxides usually puts it 0.2 to 0.7 eV under the highest, and with nitrogen can put it further. Its conduction edge passes over up to as many empty levels that are spread over fewer than ten atoms.", "run_times": ["r²SCAN and HSE06 on the channel's crystal (8 atoms): 8 s on 16 vCPUs (Intel Xeon).", "melt, quench and vibrations of the glass with PET-MAD, 6 runs (136 atoms): 2,741 to 2,899 s each on 4 vCPUs (AMD EPYC).", "r²SCAN relaxation of the glass in the DFT code, 6 runs (136 atoms): 230 to 442 s each on 16 vCPUs (Intel Xeon).", "levels of the glass in the DFT code, once with HSE06 and twice with dielectric-dependent PBE0, 6 runs (136 atoms): 457 to 921 s each on 16 vCPUs (Intel Xeon).", "melt and quench of the insulator on the channel with PET-MAD, 10 runs (304 atoms): 1,150 to 2,002 s each on 16 vCPUs (AMD EPYC).", "r²SCAN relaxation of the stack in the DFT code, 10 runs (400 atoms): 253 to 696 s each on 16 vCPUs (Intel Xeon)."]}